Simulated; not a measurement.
{"formula": "Zr5C4N", "space_group": "R-3m", "property": "Raman spectrum", "method": {"name": "harmonic modes at Γ, from force constants by perturbation theory in r²SCAN", "program": "The DFT code, with our own scripts for the modes and their symmetries", "known_error": "In our tests on 8 metals, half of 23 measured Raman lines were met within 2.1%, but three were 13 to 15% off."}, "notes": ["Only a few kinds of bond are examined in naming a mode's motion, so it may also stretch others.", "The lines' areas aren't calculated.", "The k-points can move a metal's low modes far: in our tests a denser mesh raised one by half in one metal, and made a large imaginary one real in another."], "caution": "Some of these results are doubtful; see the notes after them.", "values": {"lines_allowed_by_symmetry": 8, "strongest_line_cm-1": null, "strongest_line_percent_of_area": null, "strongest_line_efficiency_1e-9_per_cm_per_sr": null, "total_efficiency_1e-9_per_cm_per_sr": null, "lines": [{"frequency_cm-1": 101, "symmetry": "Eg", "kinetic_energy_and_motion": "Zr 95%"}, {"frequency_cm-1": 159, "symmetry": "Eg", "kinetic_energy_and_motion": "Zr 99%"}, {"frequency_cm-1": 172, "symmetry": "A1g", "kinetic_energy_and_motion": "Zr 97%"}, {"frequency_cm-1": 303, "symmetry": "A1g", "kinetic_energy_and_motion": "Zr 99%"}, {"frequency_cm-1": 479, "symmetry": "Eg", "kinetic_energy_and_motion": "C 95%; stretches Zr–C"}, {"frequency_cm-1": 520, "symmetry": "A1g", "kinetic_energy_and_motion": "C 97%; stretches Zr–C"}, {"frequency_cm-1": 531, "symmetry": "Eg", "kinetic_energy_and_motion": "C 99%; stretches Zr–C"}, {"frequency_cm-1": 661, "symmetry": "A1g", "kinetic_energy_and_motion": "C 99%; stretches Zr–C"}], "optical_modes_by_where_symmetry_allows_them": {"Raman": "4A1g + 4Eg", "infrared": "5A2u + 5Eu"}}, "structure": {"cell": {"a": 3.319, "c": 40.554}, "sites": [["Zr", "3a", 0, 0, 0], ["Zr", "6c", 0, 0, 0.2007], ["Zr", "6c", 0, 0, 0.3996], ["C", "6c", 0, 0, 0.1017], ["C", "6c", 0, 0, 0.2995], ["N", "3b", 0, 0, 0.5]], "relaxed_in": "r²SCAN", "starting_structure": "a calculated one, made by putting other elements into a structure from the Materials Project or the Crystallography Open Database and relaxing it with the learned potential PET-OMat"}, "ground_state": {"method": "r²SCAN", "program": "dft", "energy_above_hull_meV_per_atom": 10, "magnetic_order": "none"}, "notes_on_the_results": {"notes": ["In r²SCAN the crystal has no gap, so any laser would be in resonance.", "A separate calculation of its harmonic spectrum, by frozen waves, found no imaginary mode at its own wavevectors.", "The remaining notes are on the crystal's structure and ground state.", "Another structure of this formula, one from Alexandria in space group Immm, lies 10 meV per atom below the crystal."]}, "run_times": {"this_property": ["r²SCAN DFPT Γ-point phonons with their ground state (10 atoms, 675 k-points): 25 min on 16 vCPUs (Intel Xeon)."]}}